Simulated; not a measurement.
{"formula": "HfZr3O8", "space_group": "I-42m", "property": "core-level shift in X-ray photoemission", "of": {"line": "Zr 3d", "reference": "zirconium, in space group 194"}, "method": {"name": "r²SCAN without spin–orbit coupling, with a core electron taken out of one atom in a supercell of 96 atoms, and the valence electrons relaxed (ΔSCF). Our own script subtracts the reference crystal's result", "program": "VASP 6.6.1, with our DFT code and pydefect 0.10.1 for a charged supercell's images", "known_error": "In our tests on 16 lines of oxides with a gap, 11 shifts were 0.4 to 1.5 eV above the measured ones, by 1.1 on average, and the others, which were Ti's and those of the narrow-gap Bi₂O₂Se, were up to 0.8 below them."}, "notes": ["The hole leaves the supercell charged. The screening part includes a correction of +0.40 eV for its periodic images, with the electrons' permittivity of 4.6 to 5.2 that our DFT code gives in r²SCAN.", "Counted from the valence band's top, as the known error's measurements of such crystals are too, a shift tells as much of that top as of the atom's charge. Counted from the Fermi level, as most spectra are, the line would lie higher by up to that top's real distance from the conduction band. The top is r²SCAN's, whose error differs between kinds of state, so a small shift between two crystals with unlike tops may be the functional's.", "The sites of Zr are numbered as the structure lists them, and a value without a site is the mean over its atoms.", "A positive shift is a higher binding energy than the reference's. The initial-state part is from the level's depth in the ground state, and the screening part is positive where the hole is screened less well than in the reference. Satellites, vibrations and surfaces are left out.", "The level's depth is from the crystal's own cell, and the screening part from two runs of the supercell with the same settings, with the hole and without. There the hole's atom is a species of its own, and the others may have softer PAW files.", "The reference was calculated at its measured structure.", "The remaining notes are on the crystal's structure and ground state.", "The gap in r²SCAN is typically 20 to 30% too narrow, by our tests."], "structure": {"cell": {"a": 5.084, "c": 10.444}, "sites": [["Hf", "2a", 0, 0, 0], ["Zr", "2b", 0, 0, 0.5], ["Zr", "4d", 0, 0.5, 0.25], ["O", "8i", 0.2487, 0.2487, 0.098], ["O", "8i", 0.2501, 0.2501, 0.8487]], "relaxed_in": "r²SCAN", "starting_structure": "an ordered model of a disordered alloy, made by putting other elements into a structure from the Materials Project or the Crystallography Open Database and relaxing it with the learned potential PET-OMat"}, "values": {"binding_energy_from_the_valence_band_top_eV": 179.49, "binding_energy_shift_eV": 0.69, "initial_state_part_eV": -1.38, "screening_part_eV": 2.06, "binding_energy_from_the_valence_band_top_by_site_eV": {"Zr1": 179.51, "Zr2": 179.47}, "binding_energy_shift_by_site_eV": {"Zr1": 0.71, "Zr2": 0.67}, "initial_state_part_by_site_eV": {"Zr1": -1.36, "Zr2": -1.39}, "screening_part_by_site_eV": {"Zr1": 2.07, "Zr2": 2.06}, "counted_from": "the valence band's top", "reference_counted_from": "the Fermi level"}, "ground_state": {"method": "r²SCAN", "program": "our DFT code", "energy_above_hull_meV_per_atom": 32, "magnetic_order": "none"}, "run_times": {"this_property": ["Our DFT code, r²SCAN DFPT permittivity and Born charges with their ground state (12 atoms, 75 k-points, further k-points of its own for the field's response): 16 s on 4 vCPUs (AMD EPYC).", "pydefect, image-charge correction: 2 s on 4 vCPUs (AMD EPYC).", "Its runs, timed or not, include those on its reference."]}}